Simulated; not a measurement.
{"title": "O in place of N, by its depth in H-covered GaN(0001)", "sort": "surface segregation", "process": "epitaxy on GaN from the vapour, or its doping, pretreatment or contamination", "equation": "O (deep) + N (shallow) → O (shallow) + N (deep)", "surface": "H-covered GaN(0001): the face that ends in Ga. Three top atoms in four bear H.", "series": [{"series": "surface segregation, as the dopant changes (its sublattice: anion sites; crystal: GaN; face: (0001); cover: H; with one top atom in four uncovered)", "what_changes": "the dopant", "here": "O"}, {"series": "surface segregation, as the face changes (dopant: O; its sublattice: anion sites; crystal: GaN; cover: H)", "what_changes": "the face", "here": "(0001), with one top atom in four uncovered"}], "method": {"slab": "The slab has 10 atomic layers, and was built at the bulk's r²SCAN+rVV10 lattice constants. Its lowest two layers are held, as is the underside's ending of H on three dangling bonds in four and BF₃ on the fourth. The top's reconstruction and cover were chosen, and weren't tested against others. The dopant was relaxed from the lattice's sites, and from those with four neighbours in the lattice also with one bond stretched. No other form, such as an interstitial, was searched for. For this record DFT relaxed all but the 45 held atoms of the slab's 150 (Ga₆₀B₃N₅₉H₁₈OF₉), in a periodic cell of 11.01 by 11.01 Å at 120° (1.05 nm²) that is 27.5 Å high.", "dft": "Plane-wave PAW DFT in our DFT code, with a cutoff of 570 eV (around which the plane waves fade out), a 2×2 mesh of k-points shifted from Γ by 0.5 and 0.5 of a step, Gaussian smearing of 0.02 eV and a dipole correction. Structures were converged on r²SCAN+rVV10's own forces, to 0.03 eV/Å unless a doubt says otherwise, by our optimiser, in which a learned potential only chooses the next point. Each energy is then a single point with a search for lower electronic states, magnetic ones included. The values in HSE06-D3(BJ), rev-vdW-DF2, RPBE and ωB97M-V are such single points on r²SCAN+rVV10's structures, and not those methods' own minima or saddles. RPBE has no dispersion term, so can put a state that dispersion binds, as it does a large adsorbed molecule, far too high.", "search": "Each slab was relaxed by DFT from the built lattice, with no search for rebuilt forms, so a lower form may exist."}, "known_errors": ["This sort of step missed our check against measurements. Against 6 measured segregation enthalpies on Si(001) and Ge(001), r²SCAN+rVV10 was off by 0.29 eV on average (53% of their mean size), and too low in 4. On the same structures the error was 0.30 eV (53%) in HSE06-D3(BJ), 0.26 eV (47%) in rev-vdW-DF2, 0.28 eV (51%) in RPBE. Of 9 differences over 0.3 eV between those cases, r²SCAN+rVV10 had the right sign in 8, and was off by 0.39 eV (72%) on average. The references are all one laboratory's, from growth that may not have reached equilibrium, and no compound was checked.", "On our structures, mostly of non-metals, VASP's single points repeated 133 of r²SCAN+rVV10's barriers to 0.008 eV on average (1% of their mean size), and 159 reaction energies to 0.012 eV (1%). A finer k-mesh moved such values by under 0.01 eV on average (under 1%), and by 0.17 eV at most.", "Segregation energies can depend more on the k-mesh than that average, where the dopant gives a carrier. A dopant can also give its carrier to the surface's own states, and its energy then needn't have levelled off by the deep reference's layer.", "Energies are electronic ones, extrapolated to no smearing, with no zero-point, thermal or entropy terms and no spin–orbit coupling. They hold for this slab and coverage, and the slab's size wasn't varied for this case."], "doubts": ["This thin slab has an unscreened field from the crystal's polarisation, which a thick film lacks. It shifts a charged dopant's energy with depth, so these values aren't a thick film's.", "Some of these results are doubtful; see the notes after them."], "values": [{"quantity": "segregation energy to the second atomic layer", "definition": "The neutral slab's energy with the O atom there, less that with it in the sixth atomic layer, so it's negative where the shallower site is favoured. There is one O atom to 105 Å² of the face, so neither state is the dilute bulk's. Where a layer has several such sites, the lowest counts. A state whose carrier was spread out was also relaxed from the structure and moments of one in which it's trapped.", "eV": {"r²SCAN+rVV10": -1.03, "HSE06-D3(BJ)": -1.16, "rev-vdW-DF2": -0.89, "RPBE": -0.83}, "agreement": "The slab's 3 methods with dispersion agree on the sign, and span 0.27 eV, or 26% of r²SCAN+rVV10's value. RPBE, without dispersion, has the same sign as r²SCAN+rVV10."}, {"quantity": "segregation energy to the fourth atomic layer", "definition": "As for the value before, at this site.", "eV": {"r²SCAN+rVV10": -0.39, "HSE06-D3(BJ)": -0.45, "rev-vdW-DF2": -0.32, "RPBE": -0.3}, "agreement": "The slab's 3 methods with dispersion agree on the sign, and span 0.13 eV, or 33% of r²SCAN+rVV10's value. RPBE, without dispersion, has the same sign as r²SCAN+rVV10."}], "states": {"about": "All of these are r²SCAN+rVV10's, unless a key names another method. An atom's number is its place in the cell, and a bonded neighbour is any atom within about 1.3 times the sum of the covalent radii, which at a saddle can be a mere contact. Atoms' moments are Hirshfeld's. A slab's gap and edges are those of the whole thin slab at its k-points, surface states and underside included, so they aren't the material's own. Those points omit Γ, so they can overstate even the slab's gap, and serve only to compare states. The dipole is the whole cell's, and is positive where its positive end is on top.", "each": [{"state": "O in the second atomic layer", "formula": "Ga₆₀B₃N₅₉H₁₈OF₉", "forms_relaxed_by_dft": 4, "bonded_neighbours_Å": {"O16": "Ga28 1.92, Ga4 2.03, Ga6 2.03, Ga1 2.13"}, "bader_charges_e": {"O16": -1.34}, "moments_muB": {"cell": 1.0, "Ga1": 0.56}, "gap_eV": {"r²SCAN+rVV10": 1.48, "HSE06-D3(BJ)": 2.02}, "band_edges_from_the_vacuum_eV": {"r²SCAN+rVV10": {"highest_filled": -5.66, "lowest_empty": -4.18}, "HSE06-D3(BJ)": {"highest_filled": -5.88, "lowest_empty": -3.86}}, "dipole_e_Å": 0.56, "positions_Å": "Ga1 3.63 -0.06 19.11; Ga4 6.46 1.56 19.09; Ga6 3.63 3.20 19.09; O16 4.61 1.63 18.26; Ga28 4.58 1.58 16.33"}, {"state": "O in the fourth atomic layer", "formula": "Ga₆₀B₃N₅₉H₁₈OF₉", "forms_relaxed_by_dft": 4, "bonded_neighbours_Å": {"O37": "Ga49 1.99, Ga25 2.04, Ga28 2.04, Ga35 2.04"}, "bader_charges_e": {"O37": -1.35}, "moments_muB": {"cell": 1.0, "Ga1": 0.56}, "gap_eV": {"r²SCAN+rVV10": 0.9, "HSE06-D3(BJ)": 1.39}, "band_edges_from_the_vacuum_eV": {"r²SCAN+rVV10": {"highest_filled": -5.35, "lowest_empty": -4.45}, "HSE06-D3(BJ)": {"highest_filled": -5.54, "lowest_empty": -4.14}}, "dipole_e_Å": 0.31, "positions_Å": "Ga25 1.76 0.00 16.47; Ga28 4.62 1.65 16.47; Ga35 4.62 -1.65 16.47; O37 3.67 0.00 15.74; Ga49 3.67 0.00 13.75"}, {"state": "O in the sixth atomic layer", "formula": "Ga₆₀B₃N₅₉H₁₈OF₉", "forms_relaxed_by_dft": 5, "bonded_neighbours_Å": {"O65": "Ga77 1.99, Ga55 2.04, Ga54 2.04, Ga51 2.04"}, "bader_charges_e": {"O65": -1.35}, "moments_muB": {"cell": 1.0, "Ga1": 0.53}, "gap_eV": {"r²SCAN+rVV10": 0.45, "HSE06-D3(BJ)": 0.85}, "band_edges_from_the_vacuum_eV": {"r²SCAN+rVV10": {"highest_filled": -5.23, "lowest_empty": -4.78}, "HSE06-D3(BJ)": {"highest_filled": -5.39, "lowest_empty": -4.53}}, "dipole_e_Å": 0.08, "positions_Å": "Ga51 0.88 1.52 13.86; Ga54 3.75 3.17 13.86; Ga55 0.88 4.83 13.85; O65 1.84 3.18 13.15; Ga77 1.83 3.18 11.17"}]}, "notes_on_the_results": {"doubts": ["In the deep reference an unpaired carrier is trapped on Ga1, 7.0 Å from the dopant. So that is no neutral dopant in the bulk, and each value depends on the reference's depth, through the two charges' attraction."]}, "run_times": ["r²SCAN+rVV10 relaxation in our DFT code, with the learned potential PET-MAD choosing the steps, 13 runs (150 atoms): 477 to 1,426 s each on 16 vCPUs (AMD EPYC, Intel Xeon).", "r²SCAN+rVV10 single point in our DFT code, with a search for lower electronic states, 13 runs (150 atoms): 258 to 637 s each on 16 vCPUs (AMD EPYC, Intel Xeon).", "rev-vdW-DF2 single point in our DFT code, with a search for lower electronic states, 3 runs (150 atoms): 233 to 360 s each on 16 vCPUs (AMD EPYC).", "RPBE single point in our DFT code, with a search for lower electronic states, 3 runs (150 atoms): 210 to 650 s each on 16 vCPUs (AMD EPYC, Intel Xeon).", "HSE06-D3(BJ) single point in our DFT code, with a search for lower electronic states, 3 runs (150 atoms): 26 to 31 s each on one H200.", "ωB97M-V single point in our DFT code, with a search for lower electronic states (150 atoms): 80 s on one H200."]}